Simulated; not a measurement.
{"material": "amorphous Hf₀.₇Ta₀.₃O₂.₁₅ on Ge", "family": "amorphous insulators on silicon, germanium and other cubic channels", "design": {"channel": "Ge", "host": "Hf", "guest": "Ta", "share": 0.3, "nitrogen": 0}, "what": "one periodic stack of amorphous Hf₀.₇Ta₀.₃O₂.₁₅ and Ge(001), with two interfaces", "formula": "Hf28Ta12Ge88O102", "method": "A stack is periodic, with two abrupt interfaces on Ge(001), and has no native oxide, interlayer, hydrogen or fixed charge. The insulator has just enough extra anions to take the electrons of the faces' cut bonds. The insulator was melted and quenched between the faces by the learned potential PET-MAD, with every mass set to 25 u, under restraints that keep the channel whole, its back bonds free of anions, the anions apart and the film unpolarised. Then r²SCAN relaxed it for up to about eight steps at one k-point, with the channel's inner planes held, and lined up the two sides by the potentials at their atoms. The insulator's edges are medians over 6 cells of the glass alone, which PET-MAD quenched and r²SCAN relaxed. They are from PBE0 with 1/ε∞ of exact exchange, in one snapshot of PET-MAD's zero-point and 300 K vibrations. The channel's edges are HSE06's at r²SCAN's lattice, with the valence edge raised as spin–orbit coupling raises r²SCAN's. The code is our DFT code, but for the channel's lattice and spin–orbit shift and the glass's ε∞, which are VASP's.", "check_against_measurements": {"summary": "This method failed its check, against internal photoemission from one group on 12 channels and photoemission from seven groups on silicon. Between channels, a change in the insulator's conduction edge over the channel's valence edge was 0.68 eV off (root mean square), where 0.5 was allowed and predicting no change gives 0.70. A change of insulator was 0.69 eV off for electrons, against 0.64, and 0.87 for holes, against 0.92. Without silica, both were about twice as far off as predicting no change. Against internal photoemission, the conduction edges of insulators other than silica lay 0.5 eV too low on silicon, on average, and 0.5 eV too high on germanium. Barriers for holes were 0.7 eV too high on average, and Al₂O₃'s and HfO₂'s on silicon 0.9 to 2.3 eV too high. Nine of the alloy channels weren't compared, SiGe among them. The channel's gap, which the barrier for electrons subtracts, is unchecked, as are the density, the permittivity and the bonds.", "properties": {}}, "caveats": ["The potential feels no long-range field, and it sets where the ions near the interface end up, and so the interface's dipole. Melting eight pairs again in r²SCAN moved their mean barriers by up to 0.7 eV, and the standard errors leave that out.", "A stack has a gap if r²SCAN gives it over 0.3 eV at its one k-point. The others are averaged in, and the mean is unsound if they are the majority.", "By our own rule, a cell is partly crystallised if its cations' strongest Bragg peak is over half a perfect crystal's. Glassy ones have 0.15 to 0.4 of it, and some lie between.", "The hybrid's gaps of these glasses can miss those of real films by about 2 eV either way. Silica's is 9.9 eV against a measured 8.9 (Afanas'ev and Stesmans, 2000)."], "against_photoemission": "This very pair wasn't compared. In the check's HfO₂ on Ge, the insulator's conduction edge over the channel's valence edge is 0.52 eV above one group's measured value, and the barrier for holes is within 0.1 eV of what follows from that group's gap of the insulator. This design may miss by another amount.", "this_stack": {"electron_barrier_ev": 2.077, "hole_barrier_ev": 3.067, "r2scan_gap_at_one_k_point_ev": 0.663}, "mean_of_all_stacks": {"electron_barrier_ev": 2.142, "hole_barrier_ev": 2.997, "percent_with_a_gap": 100.0}, "partly_crystallised": false, "strongest_bragg_peak_of_the_cations": 0.244, "mean_atom_of_the_channel_faces": {"bonds_to_insulator_anions": 2.062, "bonds_to_insulator_cations": 0.0, "bonds_along_the_face": 0.0, "share_with_under_four_bonds": 0.062}, "largest_force_left_ev_angstrom": 0.078, "quench_ps": 13.8, "structure_from_learned_potential": {"lattice_angstrom": [[11.361, 0.0, 0.0], [0.0, 11.361, 0.0], [0.0, 0.0, 33.04]], "sites_fractional": [["Ge", 0.9655, 0.9892, 0.4305], ["Ge", 0.2691, 0.2925, 0.4314], ["Ge", 0.965, 0.4833, 0.4211], ["Ge", 0.2675, 0.795, 0.4368], ["Ge", 0.4819, 0.0016, 0.4311], ["Ge", 0.7768, 0.2592, 0.4334], ["Ge", 0.491, 0.5037, 0.43], ["Ge", 0.7468, 0.7756, 0.439], ["Ge", 0.1245, 0.3835, 0.3859], ["Ge", 0.3669, 0.1357, 0.3893], ["Ge", 0.1168, 0.8787, 0.3901], ["Ge", 0.3714, 0.6423, 0.3906], ["Ge", 0.6321, 0.3788, 0.3917], ["Ge", 0.8733, 0.13, 0.3843], ["Ge", 0.6162, 0.8769, 0.3878], ["Ge", 0.8645, 0.6478, 0.3883], ["Ge", 0.0037, 0.2511, 0.3434], ["Ge", 0.2464, 0.0031, 0.3464], ["Ge", 0.0039, 0.7505, 0.3444], ["Ge", 0.2526, 0.5102, 0.3452], ["Ge", 0.5031, 0.2537, 0.3469], ["Ge", 0.7462, 0.9996, 0.3445], ["Ge", 0.4992, 0.7517, 0.3442], ["Ge", 0.7528, 0.5027, 0.3461], ["Ge", 0.125, 0.125, 0.3009], ["Ge", 0.375, 0.375, 0.3009], ["Ge", 0.125, 0.625, 0.3009], ["Ge", 0.375, 0.875, 0.3009], ["Ge", 0.625, 0.125, 0.3009], ["Ge", 0.875, 0.375, 0.3009], ["Ge", 0.625, 0.625, 0.3009], ["Ge", 0.875, 0.875, 0.3009], ["Ge", 0.0, 0.0, 0.2579], ["Ge", 0.25, 0.25, 0.2579], ["Ge", 0.0, 0.5, 0.2579], ["Ge", 0.25, 0.75, 0.2579], ["Ge", 0.5, 0.0, 0.2579], ["Ge", 0.75, 0.25, 0.2579], ["Ge", 0.5, 0.5, 0.2579], ["Ge", 0.75, 0.75, 0.2579], ["Ge", 0.125, 0.375, 0.2149], ["Ge", 0.375, 0.125, 0.2149], ["Ge", 0.125, 0.875, 0.2149], ["Ge", 0.375, 0.625, 0.2149], ["Ge", 0.625, 0.375, 0.2149], ["Ge", 0.875, 0.125, 0.2149], ["Ge", 0.625, 0.875, 0.2149], ["Ge", 0.875, 0.625, 0.2149], ["Ge", 0.0, 0.25, 0.1719], ["Ge", 0.25, 0.0, 0.1719], ["Ge", 0.0, 0.75, 0.1719], ["Ge", 0.25, 0.5, 0.1719], ["Ge", 0.5, 0.25, 0.1719], ["Ge", 0.75, 0.0, 0.1719], ["Ge", 0.5, 0.75, 0.1719], ["Ge", 0.75, 0.5, 0.1719], ["Ge", 0.125, 0.125, 0.1289], ["Ge", 0.375, 0.375, 0.1289], ["Ge", 0.125, 0.625, 0.1289], ["Ge", 0.375, 0.875, 0.1289], ["Ge", 0.625, 0.125, 0.1289], ["Ge", 0.875, 0.375, 0.1289], ["Ge", 0.625, 0.625, 0.1289], ["Ge", 0.875, 0.875, 0.1289], ["Ge", 0.9986, 0.9993, 0.0854], ["Ge", 0.2488, 0.2495, 0.0866], ["Ge", 0.0041, 0.4965, 0.0861], ["Ge", 0.2574, 0.7454, 0.0844], ["Ge", 0.501, 0.9949, 0.0832], ["Ge", 0.7518, 0.2466, 0.0854], ["Ge", 0.5034, 0.4967, 0.0851], ["Ge", 0.7493, 0.7528, 0.0861], ["Ge", 0.1162, 0.3616, 0.0428], ["Ge", 0.3722, 0.1271, 0.0436], ["Ge", 0.128, 0.8726, 0.045], ["Ge", 0.3865, 0.6229, 0.04], ["Ge", 0.6278, 0.3684, 0.0426], ["Ge", 0.8745, 0.1242, 0.0413], ["Ge", 0.6252, 0.8647, 0.0382], ["Ge", 0.8848, 0.6317, 0.0475], ["Ge", 0.9995, 0.235, 0.9931], ["Ge", 0.2164, 0.0287, 0.0054], ["Ge", 0.9994, 0.7574, 0.0004], ["Ge", 0.2609, 0.4774, 0.0068], ["Ge", 0.5194, 0.2222, 0.9998], ["Ge", 0.7592, 0.9898, 0.9984], ["Ge", 0.5333, 0.7149, 0.9906], ["Ge", 0.7515, 0.5149, 0.0092], ["O", 0.2221, 0.4361, 0.911], ["O", 0.6574, 0.8786, 0.6264], ["O", 0.7746, 0.3516, 0.6931], ["O", 0.5542, 0.06, 0.4725], ["O", 0.7275, 0.911, 0.7044], ["O", 0.1336, 0.9132, 0.5472], ["Hf", 0.6033, 0.0155, 0.667], ["Hf", 0.0774, 0.3571, 0.6973], ["Hf", 0.9662, 0.1368, 0.7668], ["O", 0.6407, 0.6022, 0.9871], ["O", 0.6868, 0.4936, 0.747], ["O", 0.7091, 0.5867, 0.5539], ["O", 0.0272, 0.0426, 0.4744], ["Hf", 0.0942, 0.7722, 0.6755], ["O", 0.846, 0.477, 0.9691], ["O", 0.163, 0.5703, 0.978], ["O", 0.9734, 0.8982, 0.6651], ["Hf", 0.6396, 0.1258, 0.9266], ["O", 0.0259, 0.7313, 0.9466], ["Hf", 0.6399, 0.6712, 0.8959], ["O", 0.4999, 0.2652, 0.7492], ["O", 0.6243, 0.1438, 0.8214], ["Hf", 0.3531, 0.1937, 0.7239], ["O", 0.1059, 0.4284, 0.6393], ["O", 0.0018, 0.55, 0.8901], ["Hf", 0.7848, 0.2525, 0.8305], ["O", 0.3139, 0.8864, 0.8857], ["O", 0.4757, 0.6596, 0.8599], ["O", 0.7121, 0.6327, 0.8329], ["O", 0.1899, 0.5226, 0.7533], ["O", 0.9863, 0.6215, 0.8091], ["O", 0.1958, 0.1047, 0.6183], ["O", 0.6546, 0.6745, 0.6933], ["O", 0.7706, 0.9981, 0.9422], ["O", 0.7811, 0.7337, 0.922], ["O", 0.0539, 0.2682, 0.7483], ["Hf", 0.8219, 0.1828, 0.6819], ["O", 0.7826, 0.7349, 0.755], ["Hf", 0.2169, 0.2845, 0.5382], ["O", 0.7954, 0.2081, 0.7652], ["O", 0.537, 0.6841, 0.7674], ["O", 0.2524, 0.1702, 0.915], ["Hf", 0.6161, 0.669, 0.5094], ["O", 0.8821, 0.3742, 0.4461], ["Hf", 0.5511, 0.9784, 0.8332], ["O", 0.0697, 0.7886, 0.7369], ["O", 0.2694, 0.6265, 0.815], ["O", 0.5115, 0.5648, 0.4785], ["O", 0.3531, 0.2371, 0.5719], ["O", 0.6116, 0.0922, 0.9893], ["Hf", 0.2691, 0.9876, 0.7991], ["O", 0.5179, 0.7476, 0.5517], ["O", 0.6549, 0.9636, 0.5523], ["O", 0.8976, 0.8769, 0.9874], ["O", 0.7561, 0.6484, 0.4697], ["O", 0.8826, 0.3678, 0.8721], ["Ta", 0.1132, 0.5307, 0.5986], ["O", 0.885, 0.3896, 0.8002], ["O", 0.1788, 0.9418, 0.6725], ["Hf", 0.8882, 0.8649, 0.7228], ["Hf", 0.0285, 0.0583, 0.5356], ["O", 0.1619, 0.8317, 0.817], ["Hf", 0.7698, 0.8039, 0.816], ["O", 0.7711, 0.0789, 0.6376], ["O", 0.8565, 0.0073, 0.5338], ["O", 0.7917, 0.5508, 0.6398], ["Hf", 0.0169, 0.9661, 0.8347], ["O", 0.2198, 0.3131, 0.4803], ["O", 0.695, 0.2872, 0.958], ["Ta", 0.9773, 0.4705, 0.8364], ["Ta", 0.6233, 0.7845, 0.7313], ["O", 0.6532, 0.1562, 0.7011], ["Hf", 0.5249, 0.8864, 0.5862], ["Hf", 0.8948, 0.8563, 0.9239], ["Ta", 0.2669, 0.4454, 0.7946], ["O", 0.3002, 0.2861, 0.7829], ["O", 0.6481, 0.9005, 0.7862], ["O", 0.6465, 0.8334, 0.482], ["Hf", 0.5981, 0.5466, 0.797], ["O", 0.5204, 0.7308, 0.9383], ["O", 0.54, 0.0685, 0.6124], ["Ta", 0.3387, 0.9059, 0.6888], ["O", 0.3978, 0.8958, 0.6353], ["Hf", 0.4811, 0.26, 0.8145], ["Ta", 0.34, 0.7412, 0.8516], ["Ta", 0.1353, 0.5789, 0.9212], ["Ta", 0.2668, 0.9381, 0.5177], ["Hf", 0.7111, 0.0039, 0.4952], ["O", 0.0604, 0.2232, 0.5491], ["O", 0.2219, 0.7876, 0.4876], ["O", 0.056, 0.9525, 0.9027], ["O", 0.9682, 0.4857, 0.7105], ["O", 0.8496, 0.782, 0.5896], ["O", 0.6416, 0.3591, 0.808], ["O", 0.4176, 0.3139, 0.8704], ["O", 0.4357, 0.459, 0.8028], ["O", 0.1386, 0.6743, 0.6256], ["O", 0.1828, 0.0504, 0.8493], ["O", 0.9706, 0.0252, 0.5967], ["O", 0.3636, 0.9178, 0.4562], ["O", 0.3776, 0.9705, 0.5597], ["O", 0.995, 0.2231, 0.6649], ["Hf", 0.3667, 0.1044, 0.6082], ["O", 0.1085, 0.1229, 0.9826], ["O", 0.5404, 0.0388, 0.8899], ["O", 0.5061, 0.8978, 0.708], ["O", 0.6925, 0.4972, 0.9052], ["O", 0.9175, 0.0591, 0.7142], ["O", 0.3078, 0.0194, 0.7389], ["O", 0.2257, 0.0922, 0.5112], ["O", 0.834, 0.9118, 0.4514], ["O", 0.2777, 0.7603, 0.6997], ["O", 0.9439, 0.2802, 0.9469], ["O", 0.9183, 0.7055, 0.6897], ["O", 0.4774, 0.2254, 0.9461], ["Ta", 0.8228, 0.622, 0.5913], ["O", 0.3999, 0.8635, 0.8146], ["O", 0.1347, 0.4188, 0.8299], ["Hf", 0.1227, 0.688, 0.7813], ["O", 0.1003, 0.0302, 0.7805], ["O", 0.7319, 0.2245, 0.8879], ["Hf", 0.8127, 0.5621, 0.7011], ["O", 0.6463, 0.8384, 0.8602], ["O", 0.2494, 0.302, 0.6981], ["O", 0.8913, 0.8596, 0.8606], ["O", 0.4086, 0.0919, 0.8132], ["O", 0.2657, 0.9623, 0.9602], ["O", 0.2334, 0.6792, 0.8941], ["Hf", 0.8006, 0.9546, 0.5921], ["Hf", 0.6727, 0.3118, 0.7418], ["O", 0.9228, 0.1235, 0.8287], ["O", 0.3444, 0.3814, 0.9749], ["O", 0.4077, 0.1035, 0.674], ["Hf", 0.056, 0.057, 0.6473], ["O", 0.7649, 0.1671, 0.4752], ["O", 0.9051, 0.9102, 0.7855], ["Ta", 0.3377, 0.3075, 0.92], ["Ta", 0.795, 0.3756, 0.9258], ["Ta", 0.2155, 0.0012, 0.9064], ["O", 0.3972, 0.3804, 0.4335], ["O", 0.9635, 0.5482, 0.5742], ["O", 0.2047, 0.4552, 0.5601]]}, "structure_after_r2scan": {"lattice_angstrom": [[11.361, 0.0, 0.0], [0.0, 11.361, 0.0], [0.0, 0.0, 33.04]], "sites_fractional": [["Ge", 0.9649, 0.9872, 0.4295], ["Ge", 0.2657, 0.2929, 0.4291], ["Ge", 0.9571, 0.4804, 0.4177], ["Ge", 0.2675, 0.7912, 0.4348], ["Ge", 0.4799, 0.003, 0.4294], ["Ge", 0.7735, 0.2565, 0.4311], ["Ge", 0.4857, 0.4978, 0.4288], ["Ge", 0.7406, 0.7775, 0.4362], ["Ge", 0.1223, 0.3836, 0.3843], ["Ge", 0.3655, 0.1372, 0.3886], ["Ge", 0.1161, 0.8775, 0.3898], ["Ge", 0.3711, 0.6389, 0.39], ["Ge", 0.6297, 0.379, 0.3914], ["Ge", 0.8737, 0.1284, 0.3838], ["Ge", 0.6129, 0.8786, 0.387], ["Ge", 0.8631, 0.6517, 0.3873], ["Ge", 0.002, 0.2499, 0.3423], ["Ge", 0.2465, 0.0024, 0.3457], ["Ge", 0.0047, 0.7496, 0.3433], ["Ge", 0.2514, 0.5093, 0.344], ["Ge", 0.5026, 0.2541, 0.3459], ["Ge", 0.7461, 0.9987, 0.3437], ["Ge", 0.498, 0.7504, 0.3435], ["Ge", 0.7525, 0.501, 0.3456], ["Ge", 0.125, 0.125, 0.3009], ["Ge", 0.375, 0.375, 0.3009], ["Ge", 0.125, 0.625, 0.3009], ["Ge", 0.375, 0.875, 0.3009], ["Ge", 0.625, 0.125, 0.3009], ["Ge", 0.875, 0.375, 0.3009], ["Ge", 0.625, 0.625, 0.3009], ["Ge", 0.875, 0.875, 0.3009], ["Ge", 0.0, 0.0, 0.2579], ["Ge", 0.25, 0.25, 0.2579], ["Ge", 0.0, 0.5, 0.2579], ["Ge", 0.25, 0.75, 0.2579], ["Ge", 0.5, 0.0, 0.2579], ["Ge", 0.75, 0.25, 0.2579], ["Ge", 0.5, 0.5, 0.2579], ["Ge", 0.75, 0.75, 0.2579], ["Ge", 0.125, 0.375, 0.2149], ["Ge", 0.375, 0.125, 0.2149], ["Ge", 0.125, 0.875, 0.2149], ["Ge", 0.375, 0.625, 0.2149], ["Ge", 0.625, 0.375, 0.2149], ["Ge", 0.875, 0.125, 0.2149], ["Ge", 0.625, 0.875, 0.2149], ["Ge", 0.875, 0.625, 0.2149], ["Ge", 0.0, 0.25, 0.1719], ["Ge", 0.25, 0.0, 0.1719], ["Ge", 0.0, 0.75, 0.1719], ["Ge", 0.25, 0.5, 0.1719], ["Ge", 0.5, 0.25, 0.1719], ["Ge", 0.75, 0.0, 0.1719], ["Ge", 0.5, 0.75, 0.1719], ["Ge", 0.75, 0.5, 0.1719], ["Ge", 0.125, 0.125, 0.1289], ["Ge", 0.375, 0.375, 0.1289], ["Ge", 0.125, 0.625, 0.1289], ["Ge", 0.375, 0.875, 0.1289], ["Ge", 0.625, 0.125, 0.1289], ["Ge", 0.875, 0.375, 0.1289], ["Ge", 0.625, 0.625, 0.1289], ["Ge", 0.875, 0.875, 0.1289], ["Ge", 0.9978, 0.9989, 0.0855], ["Ge", 0.2483, 0.2493, 0.0864], ["Ge", 0.0045, 0.496, 0.0864], ["Ge", 0.2565, 0.7458, 0.0848], ["Ge", 0.4996, 0.996, 0.0832], ["Ge", 0.7512, 0.2457, 0.0858], ["Ge", 0.5028, 0.4971, 0.0852], ["Ge", 0.7493, 0.7527, 0.0862], ["Ge", 0.115, 0.3612, 0.0423], ["Ge", 0.3718, 0.1286, 0.0423], ["Ge", 0.1269, 0.8718, 0.0445], ["Ge", 0.3839, 0.6224, 0.0399], ["Ge", 0.6275, 0.3676, 0.0427], ["Ge", 0.8725, 0.1232, 0.0411], ["Ge", 0.6242, 0.8654, 0.0384], ["Ge", 0.8838, 0.6296, 0.0474], ["Ge", 0.9977, 0.2332, 0.9936], ["Ge", 0.2144, 0.0291, 0.0053], ["Ge", 0.9936, 0.7589, 0.0011], ["Ge", 0.2592, 0.4768, 0.007], ["Ge", 0.5207, 0.2245, 0.999], ["Ge", 0.757, 0.9892, 0.9987], ["Ge", 0.5331, 0.714, 0.9924], ["Ge", 0.7497, 0.5135, 0.0093], ["O", 0.2208, 0.4384, 0.9117], ["O", 0.6545, 0.8714, 0.6252], ["O", 0.7727, 0.3422, 0.69], ["O", 0.5498, 0.0555, 0.4724], ["O", 0.7273, 0.9035, 0.7034], ["O", 0.1358, 0.9144, 0.5435], ["Hf", 0.6006, 0.0069, 0.6661], ["Hf", 0.0787, 0.3409, 0.6913], ["Hf", 0.9615, 0.1254, 0.7647], ["O", 0.6359, 0.5981, 0.9883], ["O", 0.6933, 0.4848, 0.7445], ["O", 0.7127, 0.5744, 0.5485], ["O", 0.0262, 0.0386, 0.4739], ["Hf", 0.0952, 0.7577, 0.6757], ["O", 0.8408, 0.4773, 0.9681], ["O", 0.1587, 0.5692, 0.9789], ["O", 0.9723, 0.8816, 0.6639], ["Hf", 0.6349, 0.1237, 0.9262], ["O", 0.0189, 0.7302, 0.9474], ["Hf", 0.6341, 0.6702, 0.8964], ["O", 0.5003, 0.2584, 0.7481], ["O", 0.6228, 0.1406, 0.8211], ["Hf", 0.3526, 0.1863, 0.7236], ["O", 0.1049, 0.4072, 0.6328], ["O", 0.9994, 0.5439, 0.8907], ["Hf", 0.7854, 0.2467, 0.8302], ["O", 0.3082, 0.8887, 0.8862], ["O", 0.4674, 0.6629, 0.8635], ["O", 0.7065, 0.6306, 0.8319], ["O", 0.1924, 0.5218, 0.7538], ["O", 0.9866, 0.6149, 0.8094], ["O", 0.1962, 0.0871, 0.6185], ["O", 0.6605, 0.6663, 0.6926], ["O", 0.7656, 0.9961, 0.9425], ["O", 0.7767, 0.7322, 0.9216], ["O", 0.048, 0.2517, 0.7419], ["Hf", 0.8215, 0.1734, 0.6787], ["O", 0.7806, 0.7345, 0.7561], ["Hf", 0.2195, 0.2771, 0.5348], ["O", 0.7943, 0.2012, 0.7645], ["O", 0.5367, 0.6748, 0.7655], ["O", 0.2475, 0.1734, 0.9149], ["Hf", 0.6154, 0.6625, 0.5067], ["O", 0.8771, 0.374, 0.4438], ["Hf", 0.5476, 0.9755, 0.8326], ["O", 0.0693, 0.7789, 0.7368], ["O", 0.2695, 0.6234, 0.8162], ["O", 0.5078, 0.5613, 0.4768], ["O", 0.351, 0.2283, 0.5706], ["O", 0.6091, 0.0922, 0.9892], ["Hf", 0.2665, 0.9853, 0.7993], ["O", 0.5202, 0.7405, 0.55], ["O", 0.652, 0.9571, 0.5511], ["O", 0.8913, 0.8764, 0.9876], ["O", 0.7487, 0.6446, 0.4643], ["O", 0.8761, 0.3663, 0.8714], ["Ta", 0.1175, 0.5195, 0.5954], ["O", 0.8944, 0.3777, 0.7997], ["O", 0.1758, 0.9278, 0.6724], ["Hf", 0.8874, 0.8557, 0.722], ["Hf", 0.0248, 0.0525, 0.5346], ["O", 0.1608, 0.8277, 0.8172], ["Hf", 0.7662, 0.8025, 0.8159], ["O", 0.7695, 0.0694, 0.6354], ["O", 0.8516, 0.0101, 0.5331], ["O", 0.7921, 0.5429, 0.6351], ["Hf", 0.0144, 0.964, 0.8348], ["O", 0.206, 0.3108, 0.4769], ["O", 0.6867, 0.2882, 0.9574], ["Ta", 0.9791, 0.4641, 0.8366], ["Ta", 0.6246, 0.7761, 0.7303], ["O", 0.6547, 0.1474, 0.6998], ["Hf", 0.5233, 0.8785, 0.5846], ["Hf", 0.8894, 0.8552, 0.9237], ["Ta", 0.269, 0.4442, 0.795], ["O", 0.2997, 0.2855, 0.7813], ["O", 0.6439, 0.8974, 0.7858], ["O", 0.6464, 0.8302, 0.4812], ["Hf", 0.6037, 0.5391, 0.7943], ["O", 0.5204, 0.7314, 0.9401], ["O", 0.5387, 0.0618, 0.6118], ["Ta", 0.3373, 0.8982, 0.6883], ["O", 0.397, 0.8895, 0.6348], ["Hf", 0.4813, 0.2579, 0.8137], ["Ta", 0.333, 0.7422, 0.8528], ["Ta", 0.13, 0.579, 0.9223], ["Ta", 0.2714, 0.9373, 0.5145], ["Hf", 0.7083, 0.0008, 0.4936], ["O", 0.0664, 0.215, 0.5489], ["O", 0.2262, 0.7834, 0.486], ["O", 0.0506, 0.9523, 0.9025], ["O", 0.972, 0.4709, 0.7037], ["O", 0.8435, 0.7726, 0.5852], ["O", 0.6442, 0.3536, 0.8059], ["O", 0.4144, 0.3121, 0.8694], ["O", 0.4396, 0.4557, 0.8021], ["O", 0.1414, 0.6573, 0.6264], ["O", 0.1796, 0.0496, 0.849], ["O", 0.9704, 0.0085, 0.5949], ["O", 0.3626, 0.9152, 0.453], ["O", 0.3774, 0.9648, 0.5584], ["O", 0.9929, 0.2086, 0.6603], ["Hf", 0.366, 0.0974, 0.6072], ["O", 0.1043, 0.1202, 0.982], ["O", 0.5368, 0.037, 0.8892], ["O", 0.5055, 0.8875, 0.7069], ["O", 0.686, 0.4957, 0.9049], ["O", 0.9171, 0.0489, 0.7116], ["O", 0.306, 0.0119, 0.7385], ["O", 0.239, 0.0919, 0.5063], ["O", 0.8319, 0.9106, 0.45], ["O", 0.2801, 0.751, 0.6992], ["O", 0.9379, 0.2773, 0.9476], ["O", 0.9176, 0.6918, 0.6909], ["O", 0.4733, 0.2245, 0.9456], ["Ta", 0.8244, 0.6116, 0.5862], ["O", 0.3975, 0.8619, 0.8156], ["O", 0.137, 0.4136, 0.8304], ["Hf", 0.1233, 0.6822, 0.782], ["O", 0.099, 0.0265, 0.7806], ["O", 0.7313, 0.2196, 0.888], ["Hf", 0.8136, 0.5458, 0.6963], ["O", 0.6432, 0.8368, 0.8601], ["O", 0.2514, 0.2926, 0.6958], ["O", 0.8878, 0.8578, 0.8603], ["O", 0.4061, 0.0916, 0.8115], ["O", 0.2617, 0.9626, 0.9599], ["O", 0.2252, 0.6815, 0.895], ["Hf", 0.7972, 0.946, 0.59], ["Hf", 0.673, 0.3022, 0.7398], ["O", 0.9202, 0.1191, 0.8279], ["O", 0.3429, 0.3824, 0.9747], ["O", 0.4089, 0.0955, 0.6741], ["Hf", 0.0535, 0.0405, 0.6458], ["O", 0.7617, 0.1637, 0.4728], ["O", 0.9037, 0.9097, 0.7845], ["Ta", 0.3353, 0.309, 0.9195], ["Ta", 0.7893, 0.3742, 0.9255], ["Ta", 0.2094, 0.0038, 0.9067], ["O", 0.3985, 0.3713, 0.4359], ["O", 0.9688, 0.5425, 0.5705], ["O", 0.2117, 0.4495, 0.5566]]}, "definitions": "The barrier for holes is the channel's valence edge less the insulator's, and that for electrons is the insulator's conduction edge less the channel's. By our own rule, the glass's valence edge passes over one filled level for every 20 anions, which in oxides usually puts it 0.2 to 0.7 eV under the highest, and with nitrogen can put it further. Its conduction edge passes over up to as many empty levels that are spread over fewer than ten atoms.", "run_times": ["r²SCAN and HSE06 on the channel's crystal in our DFT code (8 atoms): 44 s on 16 vCPUs (Intel Xeon).", "melt, quench and vibrations of the glass with PET-MAD, 6 runs (104 atoms): 1,465 to 3,469 s each on 4 vCPUs (AMD EPYC, Intel Xeon).", "r²SCAN relaxation of the glass in our DFT code, 6 runs (104 atoms): 164 to 480 s each on 16 vCPUs (AMD EPYC).", "levels of the glass in our DFT code, once with HSE06 and twice with dielectric-dependent PBE0, 6 runs (104 atoms): 425 to 805 s each on 16 vCPUs (AMD EPYC, Intel Xeon).", "melt and quench of the insulator on the channel with PET-MAD, 10 runs (230 atoms): 439 to 1,492 s each on 16 vCPUs (AMD EPYC, Intel Xeon).", "r²SCAN relaxation of the stack in our DFT code, 10 runs (230 atoms): 470 to 697 s each on 16 vCPUs (AMD EPYC, Intel Xeon)."]}